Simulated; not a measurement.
{"formula": "LuV6Sn6", "space_group": "P6/mmm", "property": "optical response and colour of a metal", "method": {"name": "r²SCAN", "program": "dft", "known_error": "In our tests on 21 metals, its reflectance near 633 nm missed the measured one by 4 percentage points in the median, but by 19 to 28 in copper, TiN and AuAl₂, and in an earlier test by 38 in VN."}, "notes": ["The spectrum is that of independent particles, without local fields or spin–orbit coupling. The free electrons' damping isn't calculated, but taken as 0.1 eV. The transitions between bands are smeared by 0.1 eV, and their lifetimes, which would smooth peaks and dips, are left out.", "A reflectance is a flat surface's at normal incidence, and the colour is that of its mirror reflection in daylight. They and ε are means over polarisations. The film is free-standing and has that mean ε, and the sunlight is AM1.5G. The sphere is far smaller than the wavelength, and a value for a range is a mean over photon energy. The dip is the lowest clear local minimum from 390 to 750 nm, and its place is only rough.", "The lowest plasmon is taken as the first energy at which ε₁ rises through zero with an ε₂ under 2, or under 5 if that zero is sharp. The strongest peak of energy loss can lie far higher. Over 8 eV ε₁ often grazes zero, so the plasmon can be many eV wide, and another zero could have counted. Its energy hasn't been tested against measurement."], "values": {"unscreened_plasma_energy_of_free_electrons_eV": 2.06, "least_unscreened_plasma_energy_over_polarisations_eV": 1.89, "polarisation_of_plasmon_and_onset": "across c", "lowest_plasmon_eV": 16.89, "interband_onset_eV": null, "reflectance_percent": {"450 nm": 42, "550 nm": 45, "633 nm": 47, "650 nm": 48}, "permittivity_at_633_nm": {"ε1": 2.8, "ε2": 17}, "dip_in_reflectance": {"wavelength_nm": 390, "reflectance_percent": 41}, "interband_ε2": {"0.5 eV": 77, "0.75 eV": 43, "1 eV": 39, "1.25 eV": 28, "1.5 eV": 22, "2 eV": 16, "3 eV": 14, "5 eV": 14}, "colour_CIELAB": {"L*": 73, "a*": 1, "b*": 3, "C*": 3}, "sunlight_absorbed_by_an_opaque_piece_percent": 47, "daylight_through_a_10_nm_film_percent": 29, "width_of_hyperbolic_range_eV": 0.0, "absorption_of_a_small_sphere_in_water_um2_per_um3": {"400 to 700 nm": 14, "700 to 1350 nm": 5.6}, "mean_interband_ε2_from_800_to_2500_nm": 39}, "structure": {"cell": {"a": 5.455, "c": 9.202}, "sites": [["Lu", "1a", 0, 0, 0], ["V", "6i", 0.5, 0, 0.248], ["Sn", "2c", "1/3", "2/3", 0], ["Sn", "2d", "1/3", "2/3", 0.5], ["Sn", "2e", 0, 0, 0.3267]], "relaxed_in": "r²SCAN", "starting_structure": "a calculated one from the Open Quantum Materials Database"}, "ground_state": {"method": "r²SCAN", "program": "dft", "energy_above_hull_meV_per_atom": 0, "magnetic_order": "none"}, "notes_on_the_results": {"notes": ["The free electrons' plasma energy is 2.06 eV (2.1 across c and 1.9 along c). The plasmon is given for light polarised across c, where the crystal conducts best. That polarisation's ε₁ first rises through zero at 0.20 eV, but with an ε₂ of 150 that is too damped to count as a plasmon. The lowest zero that is sharp, or has little loss, is the plasmon at 16.89 eV.", "Up to 8 eV, the mean ε₂ of the transitions between bands has a local peak of 17 at 4.4 eV. For light polarised across c, the ε₂ of the transitions between bands is already over 1 at 0.3 eV, the lowest energy that is looked at, so no onset is given. A clear window, in which it stays under 1 just above the plasmon, is looked for only where the plasmon lies under 5 eV.", "At 633 nm, by axis, ε is 3.6 + 14i across c and 1.4 + 23i along c. Depending on the polarisation, it reflects 44% across c and 55% along c, a contrast of 11 points.", "The absorption of a small sphere of it in water has no strong, clear peak between 0.5 and 5 eV, but rises to 37 μm² per μm³ by 5 eV. The sphere's plasmon needs ε₁ near −3.5 and a small ε₂.", "From 0.95 eV to 1.45 eV, ε₁ is negative for one polarisation and positive for another, and that is the widest of several such stretches. But to count as hyperbolic it has to be larger in size than ε₂ in both, and no such range is 0.05 eV wide. Within that stretch it comes nearest at 1.18 eV, where ε is −4.3 + 29i across c and 5.6 + 37i along c."]}, "run_times": {"this_property": ["r²SCAN single point with independent-particle optics (13 atoms, 320 k-points, 105 empty bands): 60 min on 4 vCPUs (AMD EPYC)."]}}